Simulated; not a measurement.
{"formula": "MoBr3Cl", "space_group": "C2/m", "property": "band gap", "method": {"name": "HSE06, without phonons or spin–orbit coupling", "program": "dft", "known_error": "In our one test on a magnet of a 4d or 5d metal HSE06's gap was about 2 eV wider than the measured one, and in 44 magnetic insulators of 3d metals it missed by 0.7 eV on average."}, "notes": ["The least direct gap is taken within one spin.", "An atomic sphere holds only a third to three quarters of a 4d or 5d ion's spin.", "Coordinates of k are in the reciprocal axes of the conventional cell.", "The remaining notes are on the crystal's structure and ground state.", "r²SCAN+U+rVV10 can choose the wrong magnetic order, or give one to a crystal that really has none."], "caution": "The crystal's structure or ground state is in some doubt; see the notes after the results.", "values": {"band_gap_eV": 0.17, "gap_type": "indirect", "valence_top_at": "Γ", "conduction_bottom_at": "zone-boundary point k = (0, 0, 0.5)", "least_direct_gap_eV": 0.34, "least_direct_gap_at": "zone-boundary point k = (1, 0, −1)", "sizes_of_the_largest_moments_within_atomic_spheres_μB": {"Mo": 1.58}}, "structure": {"cell": {"a": 11.885, "b": 7.369, "c": 8.99, "beta": 134.79}, "sites": [["Mo", "4g", 0, 0.2544, 0], ["Br", "4i", 0.2132, 0, 0.1648], ["Br", "8j", 0.0518, 0.2509, 0.3224], ["Cl", "4i", 0.3016, 0, 0.8457]], "relaxed_in": "r²SCAN+U+rVV10 (U = 2.7 eV on Mo)", "starting_structure": "a calculated one from the Open Quantum Materials Database"}, "ground_state": {"method": "r²SCAN+U+rVV10", "program": "dft", "energy_above_hull_meV_per_atom": 103, "band_gap_eV": 0.0, "magnetic_order": "ferromagnetic"}, "notes_on_the_results": {"notes": ["Both edges belong to the majority spin.", "The remaining notes are on the crystal's structure and ground state.", "A U works against bonds between atoms of Mo or W, and favours moments in their place. In this crystal, atoms of Mo or W have moments, and their polyhedra share edges or faces. Not all such neighbours really bond. But if these do, their moments, their couplings and the gap may be false, and a form with shorter bonds may be more stable.", "The crystal comes out as a metal with its U, which suits insulators: a U favours moments, and an order of charges or orbitals that would open a gap can be missed."]}, "run_times": {"this_property": ["HSE06 single point with band energies, 3 runs (10 atoms, 60 k-points, spin-polarised): from 67 s (bands at 15 k-points) to 94 s (bands at 5 k-points) on 16 vCPUs (Intel Xeon), summing to 4.2 min.", "PBEsol+U single point, 6 runs (10 atoms, 12 k-points, spin-polarised): 7 to 13 s each on 4 vCPUs (Intel Xeon), summing to 57 s.", "PBEsol+U search for the lowest filling of the orbitals (10 atoms, 12 k-points, spin-polarised, light settings): 9 s on 4 vCPUs (Intel Xeon).", "Together these used 71 vCPU-minutes."]}}